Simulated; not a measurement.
{"material": "MoS₂ on phosphorene", "family": "stacked monolayers of unlike semiconductors", "design": {"first": "phosphorene", "second": "MoS2"}, "what": "The band offsets of one monolayer on another. The barrier for an electron is the second sheet's conduction edge less the first's, and for a hole the first's valence edge less the second's. Where a sheet's two faces are of different elements, the one named last faces the other sheet. A polar sheet's free structure may be given either way up. No sheet's stability was tested. Structures are Cartesian, in Å.", "method": "Each free sheet is relaxed in r²SCAN+rVV10 within its structure type, after a rough relaxation in PBEsol. Its band edges against the vacuum are HSE06's, with r²SCAN's shift by spin–orbit coupling. A slightly strained common cell, relaxed in r²SCAN+rVV10, adds the dipole that joining makes. It stands for a twisted or incommensurate stack, on which the spacing and binding depend. The sheets' mixing of states and screening of each other are left out, as are excitons, and an alloy is one ordered cell. All is in VASP, without spin polarisation.", "check_against_measurements": {"summary": "No barrier for electrons was scored against a measurement in this family. Five between dichalcogenides of Mo, W or Pt were missed by 0.07 eV on average (Baranowski 2017, Li 2021, Catanzaro 2023, Zhao 2024, Zhang 2025). The one that was found for another sheet, from MoS₂ into BN, is converted from two measurements for holes that disagree (Xing 2020, Huberich 2026), and the calculation is 1.3 eV under their mean. The barrier for holes failed its check, mostly through doubtful measurements that it missed by up to 2.8 eV, as from WSe₂ into SnS₂ (Zribi 2019). It was 0.4 to 0.5 eV too small into BN from three dichalcogenides (Ulstrup 2019, Sushko 2020, Magorrian 2022), and 0.4 too large from MoSe₂ into PbI₂ (Xiao 2020). From WS₂ into GaS it is 0.97 eV, against 0.58 for stoichiometric GaS and 0.92 for a sulphur-poor film (Lu 2021). The least change below is a guess from those misses. No binding energy was checked.", "properties": {"barrier for electrons": {"bar": "unchecked", "least_change_taken_as_resolved": "0.6 eV"}}, "failed": {"barrier for holes": "an error in a change of 1.12 eV, against a bar of 0.35 and 1.07 for predicting no change, mostly through three doubtful measurements among nine"}}, "caution": "Some of these results are doubtful; see the notes after them.", "first": {"name": "phosphorene", "formula": "P", "structure_type": "puckered, like black phosphorus", "edges_against_the_facing_vacuum_eV": {"r2SCAN": {"valence": -5.189, "conduction": -4.121}, "HSE06": {"valence": -5.442, "conduction": -3.887}, "HSE06_with_spin_orbit_shift": {"valence": -5.441, "conduction": -3.887}}, "edges_in_this_cell's_zone": ["0.09 Å⁻¹ from Γ", "Γ"], "gap_eV": 1.554, "least_direct_gap_eV": 1.555, "vacuum_rise_from_far_to_facing_side_eV": 0.0, "before_relaxing": {"symbols": ["P", "P", "P", "P"], "cell": [[3.2956, 0.0, 0.0], [0.0, 4.5368, 0.0], [0.0, 0.0, 16.0972]], "positions": [[0.0, 0.362944, 9.0972], [1.6478, 1.905456, 9.0972], [1.6478, 2.631344, 7.0], [0.0, -0.362944, 7.0]]}, "relaxed": {"symbols": ["P", "P", "P", "P"], "cell": [[3.280529, 0.0, 0.0], [0.0, 4.582374, 0.0], [0.0, 0.0, 16.082284]], "positions": [[0.0, 0.414175, 9.082284], [1.640265, 1.877012, 9.082284], [1.640265, 2.705361, 7.0], [0.0, 4.168199, 7.0]]}}, "second": {"name": "MoS2", "formula": "MoS2", "structure_type": "trigonal prisms, like MoS₂", "edges_against_the_facing_vacuum_eV": {"r2SCAN": {"valence": -6.111, "conduction": -4.344}, "HSE06": {"valence": -6.361, "conduction": -4.207}, "HSE06_with_spin_orbit_shift": {"valence": -6.286, "conduction": -4.212}}, "edges_in_this_cell's_zone": ["K", "K"], "gap_eV": 2.074, "least_direct_gap_eV": 2.074, "vacuum_rise_from_far_to_facing_side_eV": 0.0, "before_relaxing": {"symbols": ["S", "Mo", "S"], "cell": [[3.1571, 0.0, 0.0], [-1.57855, 2.734129, 0.0], [0.0, 0.0, 17.153204]], "positions": [[-0.0, 1.822753, 7.0], [0.0, 0.0, 8.576602], [-0.0, 1.822753, 10.153204]]}, "relaxed": {"symbols": ["S", "Mo", "S"], "cell": [[3.174149, 0.0, 0.0], [-1.587075, 2.748894, 0.0], [0.0, 0.0, 17.111484]], "positions": [[-0.0, 1.832596, 7.0], [-0.0, 0.0, 8.555742], [-0.0, 1.832596, 10.111484]]}}, "alignment": "type II, with electrons in MoS₂ and holes in phosphorene, 1.25 eV apart", "barriers_from_first_into_second_eV": {"electron": -0.301, "hole": 0.821}, "stack": {"principal_strains": [[-0.0033, -0.013], [0.0136, 0.0033]], "spacing_A": 3.397, "rigid_binding_meV_per_A2": 19.1, "rise_of_second_sheet_by_the_dipole_eV": 0.024, "before_relaxing": {"symbols": ["P", "P", "P", "P", "P", "P", "P", "P", "P", "P", "P", "P", "P", "P", "P", "P", "P", "P", "P", "P", "P", "P", "P", "P", "S", "Mo", "S", "S", "Mo", "S", "S", "Mo", "S", "S", "Mo", "S", "S", "Mo", "S", "S", "Mo", "S", "S", "Mo", "S", "S", "Mo", "S", "S", "Mo", "S", "S", "Mo", "S"], "cell": [[5.567122, 0.0, 0.0], [0.094408, 15.938087, 0.0], [0.0, 0.0, 22.604768]], "positions": [[4.12412, 13.041647, 9.082284], [4.368175, 10.865484, 9.082284], [5.036238, 10.385299, 7.0], [1.584614, 10.865484, 7.0], [2.252678, 10.385299, 9.082284], [2.496733, 8.209136, 9.082284], [3.164796, 7.728952, 7.0], [5.280294, 8.209136, 7.0], [0.381236, 7.728951, 9.082284], [0.625291, 5.552788, 9.082284], [1.293354, 5.072604, 7.0], [3.408852, 5.552788, 7.0], [4.076916, 5.072603, 9.082284], [4.320971, 2.89644, 9.082284], [4.989034, 2.416256, 7.0], [1.53741, 2.89644, 7.0], [2.205474, 2.416256, 9.082284], [2.449529, 0.240092, 9.082284], [3.212, 15.697995, 7.0], [5.23309, 0.240092, 7.0], [0.42844, 15.697995, 9.082284], [0.672495, 13.521831, 9.082284], [1.340558, 13.041647, 7.0], [3.456056, 13.521832, 7.0], [4.096941, 12.92047, 15.604768], [3.178528, 14.514279, 14.049026], [4.096941, 12.92047, 12.493284], [1.303939, 11.326661, 15.604768], [0.385526, 12.92047, 14.049026], [1.303939, 11.326661, 12.493284], [4.078059, 9.732852, 15.604768], [3.159647, 11.326661, 14.049026], [4.078059, 9.732852, 12.493284], [1.285057, 8.139044, 15.604768], [0.366645, 9.732852, 14.049026], [1.285057, 8.139044, 12.493284], [4.059178, 6.545235, 15.604768], [3.140765, 8.139044, 14.049026], [4.059178, 6.545235, 12.493284], [1.266176, 4.951426, 15.604768], [0.347763, 6.545235, 14.049026], [1.266176, 4.951426, 12.493284], [4.040296, 3.357617, 15.604768], [3.121883, 4.951426, 14.049026], [4.040296, 3.357617, 12.493284], [1.247294, 1.763809, 15.604768], [0.328882, 3.357617, 14.049026], [1.247294, 1.763809, 12.493284], [4.021414, 0.17, 15.604768], [3.103002, 1.763809, 14.049026], [4.021414, 0.17, 12.493284], [1.322821, 14.514279, 15.604768], [0.31, 0.17, 14.049026], [1.322821, 14.514279, 12.493284]]}, "relaxed": {"symbols": ["P", "P", "P", "P", "P", "P", "P", "P", "P", "P", "P", "P", "P", "P", "P", "P", "P", "P", "P", "P", "P", "P", "P", "P", "S", "Mo", "S", "S", "Mo", "S", "S", "Mo", "S", "S", "Mo", "S", "S", "Mo", "S", "S", "Mo", "S", "S", "Mo", "S", "S", "Mo", "S", "S", "Mo", "S", "S", "Mo", "S"], "cell": [[5.567122, 0.0, 0.0], [0.094408, 15.938087, 0.0], [0.0, 0.0, 22.595479]], "positions": [[4.108665, 13.046936, 9.091211], [4.38229, 10.869588, 9.103061], [5.02747, 10.386232, 7.008344], [1.594491, 10.86619, 7.009397], [2.244675, 10.38376, 9.104938], [2.510566, 8.20607, 9.108057], [3.155338, 7.727775, 7.011807], [5.290355, 8.210458, 7.008588], [0.366057, 7.731068, 9.103399], [0.633911, 5.554722, 9.097667], [1.28351, 5.071535, 7.004761], [3.417787, 5.551866, 7.010466], [4.064235, 5.069173, 9.105971], [4.338928, 2.890064, 9.097637], [4.980464, 2.415392, 7.004409], [1.54833, 2.897218, 7.007558], [2.197763, 2.420079, 9.103709], [2.45943, 0.240106, 9.107805], [3.202341, 15.698333, 7.0099], [5.242256, 0.239488, 7.011556], [0.415678, 15.698725, 9.109776], [0.682889, 13.51799, 9.105403], [1.331399, 13.041262, 7.008775], [3.46599, 13.522691, 7.0], [4.097751, 12.920595, 15.595261], [3.177577, 14.516802, 14.047206], [4.100096, 12.918593, 12.506606], [1.304608, 11.325095, 15.594207], [0.385064, 12.92179, 14.049336], [1.301109, 11.328378, 12.497608], [4.078999, 9.733254, 15.594178], [3.156992, 11.326398, 14.046743], [4.075921, 9.728978, 12.498887], [1.285305, 8.137697, 15.594581], [0.364405, 9.734686, 14.046045], [1.288487, 8.138991, 12.503221], [4.059875, 6.54455, 15.595377], [3.139802, 8.139709, 14.049238], [4.058852, 6.54699, 12.495791], [1.266894, 4.951839, 15.595344], [0.345651, 6.545642, 14.046153], [1.270071, 4.94889, 12.501616], [4.040773, 3.356015, 15.59422], [3.120751, 4.954409, 14.049317], [4.037544, 3.359817, 12.505116], [1.248407, 1.763982, 15.594031], [0.327494, 3.358431, 14.047489], [1.244222, 1.760482, 12.498909], [4.021922, 0.168906, 15.594867], [3.100443, 1.763322, 14.045647], [4.025267, 0.168918, 12.495689], [1.323537, 14.513812, 15.595479], [0.307885, 0.171109, 14.048807], [1.322821, 14.516425, 12.500658]]}}, "notes_on_the_results": {"warnings": ["One barrier is too near zero for this method to settle the type of alignment."]}, "run_times": ["r²SCAN+rVV10 relaxation of a free sheet in VASP, on 10×7 k-points (4 atoms): 327 s on 16 vCPUs (Intel Xeon).", "r²SCAN and HSE06 bands of a free sheet in VASP, on 14×10 k-points (4 atoms): 232 s on 16 vCPUs (AMD EPYC).", "r²SCAN bands of a free sheet with spin–orbit coupling in VASP, on 42×30 k-points (4 atoms): 852 s on 16 vCPUs (AMD EPYC).", "r²SCAN+rVV10 relaxation of a free sheet in VASP, on 10×10 k-points (3 atoms): 214 s on 16 vCPUs (AMD EPYC).", "r²SCAN and HSE06 bands of a free sheet in VASP, on 18×18 k-points (3 atoms): 207 s on 16 vCPUs (AMD EPYC).", "r²SCAN bands of a free sheet with spin–orbit coupling in VASP, on 36×36 k-points (3 atoms): 238 s on 16 vCPUs (AMD EPYC).", "r²SCAN+rVV10 search for the stack's spacing in VASP, on 4×2 k-points (54 atoms): 1,479 s on 16 vCPUs (AMD EPYC).", "r²SCAN+rVV10 relaxation of the stack in VASP, on 4×2 k-points (54 atoms): 1,130 s on 16 vCPUs (AMD EPYC).", "r²SCAN+rVV10 energy and dipole of the stack in VASP, on 4×2 k-points (54 atoms): 532 s on 16 vCPUs (AMD EPYC).", "r²SCAN+rVV10 energy and dipole of the stack's lower sheet in VASP, on 4×2 k-points (24 atoms): 438 s on 16 vCPUs (AMD EPYC).", "r²SCAN+rVV10 energy and dipole of the stack's upper sheet in VASP, on 4×2 k-points (30 atoms): 918 s on 16 vCPUs (AMD EPYC)."]}